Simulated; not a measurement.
{"formula": "BaBi2Ga2O7", "space_group": "C2", "property": "electronic permittivity and Born charges", "method": {"name": "HSE06 perturbation theory, with the ions held, on the structure from r²SCAN", "program": "dft", "known_error": "In our tests of HSE06 on 19 crystals without moments, the electronic permittivity was typically 2% from the measured one, and at worst 35% too low."}, "notes": ["The indices and the reflectance, at normal incidence, hold well below the gap and above the vibrations, and the polarisability is by Clausius and Mossotti's relation. A single permittivity is a mean over directions, and the single index and the reflectance follow from the mean electronic permittivity. The principal indices are listed lowest first, and the birefringence is their spread.", "Tensors have x along a and y in the plane of a and b, and a Born tensor is that of the atom at its site's listed position, with a row for each direction of the field. An element's sites are numbered in the structure's order.", "The structure's stability wasn't tested in HSE06.", "The values leave out spin–orbit coupling.", "The remaining notes are on the crystal's structure and ground state.", "With spin–orbit coupling a gap in r²SCAN is usually too narrow, so it needn't be nearer the real one than the gap without."], "structure": {"cell": {"a": 9.858, "b": 5.453, "c": 8.574, "beta": 111.51}, "sites": [["Ba", "2a", 0, 0, 0], ["Bi", "4c", 0.2115, 0.9691, 0.6447], ["Ga", "4c", 0.0586, 0.5046, 0.719], ["O", "2b", 0, 0.6159, 0.5], ["O", "4c", 0.0827, 0.1714, 0.7436], ["O", "4c", 0.0816, 0.5966, 0.198], ["O", "4c", 0.2275, 0.6848, 0.8127]], "relaxed_in": "r²SCAN", "starting_structure": "a calculated one from the Alexandria database"}, "values": {"electronic_permittivity": 3.53, "refractive_index": 1.88, "principal_refractive_indices": [1.773, 1.924, 1.932], "birefringence": 0.159, "reflectance_below_the_gap": 0.093, "electronic_polarisability_Å3_per_formula_unit": 23.4, "electronic_permittivity_tensor": [[3.73, 0, 0.03], [0, 3.7, 0], [0.03, 0, 3.14]], "born_charges_e": [{"site": "Ba", "mean": 2.85, "tensor": [[2.51, 0, -0.07], [0, 2.62, 0], [0.09, 0, 3.41]]}, {"site": "Bi", "mean": 2.99, "tensor": [[3.66, 0.5, 0.45], [0.17, 3.11, 0.16], [0.41, 0.16, 2.21]]}, {"site": "Ga", "mean": 2.75, "tensor": [[3.01, -0.37, -0.07], [0.54, 3.18, -0.2], [-0.11, -0.16, 2.06]]}, {"site": "O1", "mean": -2.17, "tensor": [[-2.05, 0, -0.34], [0, -2.12, 0], [-0.22, 0, -2.35]]}, {"site": "O2", "mean": -2.05, "tensor": [[-2.17, 0.91, 0.6], [0.8, -2.58, -0.31], [0.36, 0.03, -1.39]]}, {"site": "O3", "mean": -2.08, "tensor": [[-2.9, 0.25, -0.66], [0.42, -1.61, 0.49], [-0.29, 0.48, -1.72]]}, {"site": "O4", "mean": -1.96, "tensor": [[-1.83, -0.41, -0.1], [-0.53, -2.35, 0.7], [-0.29, 0.39, -1.69]]}]}, "ground_state": {"method": "r²SCAN", "program": "dft", "energy_above_hull_meV_per_atom": 41, "magnetic_order": "none"}, "notes_on_the_results": {"notes": ["The remaining notes are on the crystal's structure and ground state.", "Without spin–orbit coupling, a wide gap in r²SCAN of an oxide of Bi is typically within about 10% of the measured edge of absorption."]}, "run_times": {"this_property": ["HSE06 single point (12 atoms, 15 k-points): 7 s on 16 vCPUs (AMD EPYC).", "HSE06 DFPT permittivity and Born charges with their ground state (12 atoms, 15 k-points, further k-points of its own for the field's response): 35 s on 16 vCPUs (AMD EPYC).", "Together these used 11 vCPU-minutes."]}}